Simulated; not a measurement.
{"material": "amorphous SiO₂/largely crystalline HfO₂ with an oxide layer of 50% B and 50% Ba, at 10.9×10¹⁴ cations/cm²", "family": "thinner and thicker dipole layers between amorphous silica and largely crystalline hafnia", "design": {"dopant": "B", "codopant": "Ba", "share": 50, "cations": 12}, "added_cations_1e14_per_cm2": {"B": 5.44, "Ba": 5.44}, "method": "Learned potentials made this structure. NEP89 quenched the two films, and PET-MAD relaxed them, and then, with every mass set to 25 u, melted the middle of the stack at 5000 K, held it at 3200 K for 4.5 ps, cooled it to 1400 K in 9 ps and then to 100 K, and relaxed it. r²SCAN at 500 eV (PAW, Γ point, dipole correction) then relaxed it for up to 12 steps, towards 0.12 eV/Å. Atoms tagged 0 stayed where the potentials put them, and those tagged 2 moved as one body. The undoped stacks' and crystalline oxides' values were calculated beforehand in the DFT code, with the same PAW files. A threshold shift is the vacuum step of a blank, which is the same stack with a layer of HfO₂, less this stack's. The blank's layer has as many cations as this one. What HSE06 adds to the blank is taken from a blank with eight. No cell was tested for whether bonds still join the silica to the hafnia.", "check_against_measurements": "At this dose the method failed its check. With La, Al and Y, mean shifts from the blank were 0.37 V off, where predicting no shift gives 0.29, though the three came out in the measured order. From the stack with no layer, which wasn't the check's zero, they were 0.20 V off. The measured values were interpolated or scaled from other doses, and the other elements and quantities are unchecked at this one. No measured shift was compared for B. No measured shift was compared for Ba.", "limits": "There is no silicon channel, gate metal or fixed charge, and the layer was put at the interface by hand. The potentials have no explicit long-range electrostatics. PET-MAD's energies favour large dipoles more than r²SCAN's do, so it probably exaggerates differences between layers. The slab's free faces can set its gap. The melt's height is fixed by an assumed volume for each oxide, which the added thickness mostly repeats.", "note": "This is one small glass. Its step scatters from glass to glass by 0.6 to 1.2 V, depending on the layer, so only the mean of many is a prediction. A state's shares are as the DFT code divides it among the atoms, and another division would give other shares.", "zero_of_the_shifts": "The blank only adds HfO₂ to HfO₂, which should shift nothing, yet its vacuum step lies 0.41 ± 0.05 V from that of the stack with no layer, for an unknown cause. So the zero of these shifts is unsure by about that much, and those from the blank were mostly more negative than the measured ones.", "threshold_shift_of_all_cells_V": {"mean": -1.171, "standard_error": 0.091, "cells": 126, "mean_from_the_stack_with_no_layer": -0.758}, "r2SCAN": {"vacuum_step_hafnia_less_silica_eV": -1.702, "slab_gap_eV": 3.935, "highest_filled_state_shares": {"O": 0.92, "Si": 0.02, "Hf": 0.01, "B": 0.01, "Ba": 0.03}, "lowest_empty_state_shares": {"O": 0.4, "Si": 0.0, "Hf": 0.6, "B": 0.0, "Ba": 0.0}, "threshold_shift_V": 0.446, "largest_force_left_eV_per_angstrom": 0.076, "dopants": {"B": {"effective_coordination_number": 2.96, "oxygen_bond_angstrom": 1.372, "share_of_its_oxygens_on_Si": 0.24, "share_of_its_oxygens_on_Hf": 0.59}, "Ba": {"effective_coordination_number": 5.84, "oxygen_bond_angstrom": 2.715, "share_of_its_oxygens_on_Si": 0.29, "share_of_its_oxygens_on_Hf": 0.65}}, "Si_O_Si_bridges": 44, "oxygens_on_one_Si": 8, "O_O_bonds": 0}, "HSE06_on_that_structure": {"vacuum_step_hafnia_less_silica_eV": -1.847, "slab_gap_eV": 4.993}, "structure_from_the_learned_potentials": {"cell_angstrom": [10.5, 10.5, 31.0], "elements": "O Si Si O O Si Si O O Si O O Si O O O O O Si O O O O O O O O O Si O O Si O O O Si Si O O O Si O O O Si O O Si O O Si Si Si O Si O O O O Si O O Si Si Si O Si Si O O O O Hf Hf O Hf Hf O O O Hf Hf O O O O O O O O O O Hf O O O Hf Hf Hf O O O O O O Hf O Hf O O O O O O O O O Hf Hf Hf O O O Hf O O O Hf O O Hf Hf Hf O O Hf O O Hf O O Hf O Hf B B O B Ba O Ba O B O O B Ba Ba O O Ba Ba O O B O O O O O O", "tags": "100010111110100100110000101010101110111100001000010111000110101000100110121112112212122212122221121221112221121211222221211111121211212222111122111111111111111111111111111", "positions_angstrom": [[0.114, 0.245, 10.098], [2.773, 7.508, 6.337], [5.548, 6.995, 7.141], [3.584, 1.217, 8.082], [1.34, 2.789, 10.37], [3.217, 6.475, 8.847], [9.116, 5.609, 10.535], [2.704, 0.563, 10.509], [4.813, 9.879, 9.705], [5.531, 9.284, 11.036], [8.18, 2.553, 9.447], [2.497, 7.604, 7.937], [1.496, 2.326, 13.547], [8.548, 8.969, 6.179], [0.393, 4.509, 6.916], [8.75, 10.025, 12.421], [6.854, 7.806, 7.653], [10.115, 5.268, 9.279], [4.0, 0.766, 9.552], [4.446, 8.473, 11.95], [9.142, 8.653, 8.75], [6.147, 5.694, 6.38], [2.276, 0.732, 5.95], [8.913, 0.657, 7.716], [1.386, 5.426, 11.163], [10.33, 0.14, 5.572], [2.397, 1.665, 14.679], [8.212, 4.478, 7.623], [1.232, 1.199, 10.803], [4.796, 1.503, 5.8], [8.859, 4.25, 11.363], [2.027, 4.667, 6.869], [3.171, 6.906, 10.404], [6.703, 8.26, 10.577], [4.962, 1.955, 10.041], [0.05, 9.358, 9.17], [5.119, 3.55, 9.8], [2.28, 3.5, 12.677], [6.117, 10.397, 12.047], [1.343, 7.726, 12.654], [6.69, 4.342, 7.08], [7.545, 0.778, 5.456], [4.416, 7.71, 6.185], [2.776, 3.269, 6.46], [7.666, 0.368, 11.687], [5.593, 3.934, 8.222], [2.401, 5.958, 5.902], [9.656, 5.201, 7.731], [9.346, 6.672, 7.12], [7.779, 1.96, 11.999], [8.824, 0.057, 6.184], [2.193, 4.012, 11.11], [0.907, 7.064, 11.278], [0.796, 8.164, 10.044], [1.202, 10.078, 6.277], [2.55, 5.073, 8.358], [4.798, 6.534, 8.501], [9.774, 6.701, 11.527], [3.706, 4.142, 10.428], [6.364, 1.635, 6.213], [6.353, 3.873, 10.778], [6.475, 1.238, 7.795], [7.778, 3.14, 10.918], [3.366, 1.736, 6.567], [7.773, 1.135, 8.778], [0.888, 9.844, 7.868], [4.212, 6.844, 11.71], [8.456, 7.984, 7.445], [6.737, 3.186, 5.968], [3.726, 6.118, 12.991], [7.618, 0.166, 10.038], [1.851, 8.677, 5.684], [4.739, 3.283, 21.44], [4.574, 2.105, 25.118], [0.204, 1.378, 18.034], [7.966, 3.447, 21.347], [0.828, 8.296, 21.381], [2.823, 0.956, 25.542], [3.799, 1.725, 20.591], [1.87, 8.403, 17.49], [2.821, 10.022, 24.015], [6.326, 10.021, 24.013], [0.085, 4.041, 16.413], [4.574, 3.358, 23.536], [4.763, 4.296, 19.677], [6.326, 8.648, 25.483], [9.824, 8.647, 25.495], [8.085, 8.61, 23.532], [6.312, 9.742, 21.888], [2.821, 6.209, 25.544], [6.594, 7.385, 21.04], [4.574, 0.633, 23.728], [9.821, 4.767, 24.019], [8.073, 5.886, 23.724], [6.325, 0.956, 25.541], [2.817, 9.495, 21.836], [8.132, 8.607, 21.45], [4.573, 7.355, 25.115], [2.978, 5.517, 19.784], [1.065, 8.609, 23.532], [8.076, 3.36, 23.535], [9.798, 9.885, 21.856], [3.778, 7.019, 16.244], [6.379, 2.191, 21.424], [1.073, 0.637, 23.726], [2.82, 4.769, 24.022], [4.572, 5.883, 23.729], [1.079, 3.298, 21.344], [6.297, 4.719, 21.885], [6.325, 3.397, 25.49], [4.247, 9.227, 19.71], [8.076, 0.636, 23.723], [4.283, 6.544, 21.0], [0.934, 9.537, 19.815], [1.072, 3.358, 23.539], [2.819, 8.649, 25.483], [6.323, 6.208, 25.542], [8.076, 2.103, 25.117], [6.323, 4.77, 24.018], [6.185, 5.886, 19.802], [4.574, 8.608, 23.532], [1.436, 4.119, 19.594], [7.708, 4.577, 19.718], [3.828, 8.838, 17.623], [9.61, 7.301, 21.221], [8.797, 1.943, 20.31], [9.868, 4.239, 21.814], [8.075, 7.355, 25.114], [4.401, 6.759, 18.475], [9.819, 3.395, 25.493], [9.891, 0.443, 19.703], [2.687, 0.17, 20.062], [1.07, 7.356, 25.116], [2.824, 4.328, 21.801], [9.82, 6.204, 25.544], [9.824, 10.017, 24.017], [9.823, 0.952, 25.544], [1.071, 5.884, 23.728], [4.75, 8.396, 21.456], [8.304, 9.494, 19.636], [1.057, 1.176, 12.436], [8.084, 8.646, 17.711], [2.823, 3.398, 25.494], [1.072, 2.102, 25.121], [0.765, 8.299, 16.689], [6.667, 6.902, 10.562], [4.762, 9.46, 15.775], [3.732, 6.244, 17.324], [9.917, 5.595, 18.685], [7.226, 8.809, 15.766], [2.836, 9.603, 13.863], [7.714, 6.216, 9.999], [6.012, 9.22, 16.249], [5.63, 6.262, 11.148], [6.027, 9.301, 17.673], [9.663, 1.208, 17.146], [1.954, 5.827, 14.567], [9.233, 8.272, 13.832], [0.226, 3.108, 14.235], [9.605, 1.873, 15.949], [6.233, 0.823, 19.36], [2.346, 2.593, 17.221], [9.97, 8.046, 17.253], [3.195, 0.259, 18.09], [10.272, 3.056, 15.568], [1.638, 6.862, 20.289], [0.88, 8.348, 15.344], [2.914, 5.188, 17.613], [8.717, 0.319, 17.618], [7.436, 6.937, 18.445], [1.062, 1.439, 20.662]]}, "structure_after_r2SCAN": {"cell_angstrom": [10.5, 10.5, 31.0], "elements": "O Si Si O O Si Si O O Si O O Si O O O O O Si O O O O O O O O O Si O O Si O O O Si Si O O O Si O O O Si O O Si O O Si Si Si O Si O O O O Si O O Si Si Si O Si Si O O O O Hf Hf O Hf Hf O O O Hf Hf O O O O O O O O O O Hf O O O Hf Hf Hf O O O O O O Hf O Hf O O O O O O O O O Hf Hf Hf O O O Hf O O O Hf O O Hf Hf Hf O O Hf O O Hf O O Hf O Hf B B O B Ba O Ba O B O O B Ba Ba O O Ba Ba O O B O O O O O O", "tags": "100010111110100100110000101010101110111100001000010111000110101000100110121112112212122212122221121221112221121211222221211111121211212222111122111111111111111111111111111", "positions_angstrom": [[0.115, 0.242, 10.087], [2.773, 7.508, 6.337], [5.548, 6.995, 7.141], [3.584, 1.217, 8.082], [1.362, 2.766, 10.332], [3.217, 6.475, 8.847], [9.133, 5.602, 10.538], [2.719, 0.537, 10.491], [4.835, 9.867, 9.684], [5.555, 9.276, 11.014], [8.184, 2.552, 9.449], [2.497, 7.604, 7.937], [1.544, 2.284, 13.5], [8.548, 8.969, 6.179], [0.393, 4.509, 6.916], [8.785, 10.033, 12.409], [6.854, 7.806, 7.653], [10.115, 5.268, 9.279], [4.018, 0.755, 9.543], [4.473, 8.453, 11.922], [9.142, 8.653, 8.75], [6.147, 5.694, 6.38], [2.276, 0.732, 5.95], [8.913, 0.657, 7.716], [1.411, 5.389, 11.141], [10.33, 0.14, 5.572], [2.452, 1.612, 14.619], [8.212, 4.478, 7.623], [1.25, 1.18, 10.775], [4.796, 1.503, 5.8], [8.863, 4.25, 11.376], [2.027, 4.667, 6.869], [3.158, 6.896, 10.405], [6.728, 8.252, 10.559], [4.977, 1.942, 10.042], [0.05, 9.358, 9.17], [5.136, 3.536, 9.795], [2.33, 3.452, 12.631], [6.137, 10.378, 12.037], [1.422, 7.695, 12.604], [6.69, 4.342, 7.08], [7.545, 0.778, 5.456], [4.416, 7.71, 6.185], [2.776, 3.269, 6.46], [7.684, 0.362, 11.688], [5.593, 3.934, 8.222], [2.401, 5.958, 5.902], [9.656, 5.201, 7.731], [9.346, 6.672, 7.12], [7.772, 1.958, 12.005], [8.824, 0.057, 6.184], [2.217, 3.98, 11.076], [0.964, 7.039, 11.236], [0.815, 8.156, 10.017], [1.202, 10.078, 6.277], [2.55, 5.073, 8.358], [4.798, 6.534, 8.501], [9.828, 6.688, 11.505], [3.724, 4.134, 10.401], [6.364, 1.635, 6.213], [6.36, 3.862, 10.783], [6.475, 1.238, 7.795], [7.787, 3.135, 10.921], [3.366, 1.736, 6.567], [7.773, 1.135, 8.778], [0.888, 9.844, 7.868], [4.228, 6.828, 11.691], [8.456, 7.984, 7.445], [6.737, 3.186, 5.968], [3.786, 6.078, 12.97], [7.626, 0.168, 10.037], [1.851, 8.677, 5.684], [5.005, 3.024, 21.3], [4.851, 1.784, 24.975], [0.481, 1.13, 17.881], [8.24, 3.165, 21.201], [1.102, 8.035, 21.236], [3.1, 0.636, 25.399], [4.034, 1.466, 20.521], [2.118, 8.314, 17.322], [3.097, 9.701, 23.872], [6.603, 9.7, 23.87], [0.282, 3.905, 16.409], [4.85, 3.037, 23.393], [5.025, 4.016, 19.512], [6.602, 8.327, 25.34], [10.1, 8.326, 25.351], [8.361, 8.289, 23.388], [6.586, 9.449, 21.745], [3.098, 5.888, 25.4], [6.874, 7.11, 20.875], [4.85, 0.312, 23.584], [10.098, 4.446, 23.876], [8.35, 5.565, 23.58], [6.601, 0.635, 25.398], [3.088, 9.208, 21.701], [8.404, 8.327, 21.304], [4.85, 7.034, 24.972], [3.255, 5.262, 19.64], [1.342, 8.288, 23.388], [8.352, 3.039, 23.391], [10.068, 9.588, 21.723], [3.99, 6.857, 16.128], [6.641, 1.931, 21.282], [1.349, 0.316, 23.583], [3.097, 4.448, 23.878], [4.849, 5.562, 23.585], [1.366, 3.021, 21.203], [6.573, 4.439, 21.747], [6.602, 3.076, 25.346], [4.501, 8.959, 19.578], [8.352, 0.315, 23.58], [4.584, 6.256, 20.85], [1.202, 9.278, 19.682], [1.349, 3.037, 23.396], [3.096, 8.328, 25.34], [6.6, 5.887, 25.399], [8.352, 1.782, 24.974], [6.6, 4.449, 23.875], [6.454, 5.609, 19.642], [4.851, 8.287, 23.388], [1.722, 3.852, 19.464], [7.97, 4.29, 19.57], [4.099, 8.632, 17.492], [9.888, 7.031, 21.04], [9.048, 1.649, 20.171], [10.149, 3.946, 21.667], [8.352, 7.034, 24.971], [4.682, 6.515, 18.328], [10.096, 3.074, 25.35], [10.158, 0.177, 19.537], [2.956, -0.088, 19.94], [1.347, 7.035, 24.973], [3.098, 4.068, 21.672], [10.097, 5.883, 25.401], [10.1, 9.696, 23.874], [10.1, 0.631, 25.401], [1.348, 5.563, 23.585], [5.026, 8.113, 21.309], [8.552, 9.233, 19.496], [1.073, 1.148, 12.4], [8.323, 8.394, 17.59], [3.1, 3.077, 25.351], [1.349, 1.782, 24.978], [0.975, 8.182, 16.588], [6.683, 6.896, 10.542], [5.018, 9.292, 15.643], [3.965, 6.054, 17.19], [10.186, 5.389, 18.626], [7.471, 8.624, 15.634], [2.92, 9.552, 13.855], [7.736, 6.208, 9.998], [6.261, 9.034, 16.122], [5.635, 6.255, 11.105], [6.278, 9.085, 17.548], [9.895, 1.017, 17.042], [2.011, 5.746, 14.533], [9.349, 8.209, 13.742], [0.285, 3.066, 14.194], [9.753, 1.766, 15.908], [6.497, 0.582, 19.224], [2.607, 2.419, 17.138], [10.222, 7.847, 17.186], [3.514, 0.074, 17.995], [10.422, 2.954, 15.55], [1.931, 6.618, 20.139], [1.014, 8.27, 15.239], [3.12, 5.017, 17.47], [8.974, 0.095, 17.504], [7.693, 6.677, 18.289], [1.314, 1.174, 20.511]]}, "run_times": ["melt and quench of 2 cells with the learned potential PET-MAD, 64 runs (171 atoms): 2,115 to 7,243 s each on 4 vCPUs (AMD EPYC, Intel Xeon).", "r²SCAN relaxation, 126 runs (171 atoms): 145 to 894 s each on 16 vCPUs (AMD EPYC, Intel Xeon).", "HSE06 single point, 4 runs (171 atoms): 556 to 896 s each on 16 vCPUs (AMD EPYC, Intel Xeon)."]}